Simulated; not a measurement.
{"formula": "La3TaO7", "space_group": "Cmcm", "property": "orbital make-up of the electronic states", "method": {"name": "r²SCAN, with Löwdin's projections of the states", "program": "our DFT code", "known_error": "In our tests on 61 crystals, our DFT code and VASP agreed within 0.05 eV on a centre and 1 point on a share nine times in ten, but another choice of orbitals often changes a share by 10 to 60% of itself, and typically moves a centre by 0.1 eV, or by 0.3 for an early metal's d and 0.7 for a metal's p."}, "notes": ["Our DFT code projects the states on free atoms' orbitals, made orthogonal by Löwdin's method, and our own script averages over energy, so counts and shares are approximate.", "A shell's centre is the mean energy of the middle 80% of its filled states, over all its element's atoms, and its marks are the means around their 10% and 90% points. Its count includes its share of the bonds, so a formally empty shell has one too.", "What a shell has below the lowest energy that is counted, as in the 2s bands of N, O and F, is left out, so its count can be short.", "Energies are from the valence-band top, and states are counted down to −12 eV. A shell may have gaps between its marks, so its centre is a mean and needn't be a level. Weight in a distant band can pull a mark far out, and the centre too.", "The shares of the highest filled and the lowest empty state are means over any states that are degenerate with them. Those within 0.3 eV can differ, since a flatter band nearby can outweigh that state.", "The rest of the states lies in shells that aren't named, such as most elements' outer s, or in no orbital, as between the atoms. Most metals' empty p shells aren't projected on, so their neighbours' counts and shares take in part of that weight.", "The d shell of La is wide enough to take in part of the neighbours' states, so its weight in the filled states can be too high.", "The f shell of La is empty in the free atom, so its count is mixed in from other states, and its weight in the filled states depends much on the projection.", "r²SCAN puts the empty f levels of La too low, so their share of the lowest empty states can be too high.", "These states are calculated without spin–orbit coupling, which would split Ta 5d.", "The remaining notes are on the crystal's structure and ground state.", "In a wide-gap oxide of Ti, V, Nb, Ta, Mo or W, the gap in r²SCAN is typically 0 to 15% below the measured edge of absorption, by our tests."], "caution": "The crystal's structure or ground state is in some doubt; see the notes after the results.", "structure": {"cell": {"a": 11.198, "b": 7.58, "c": 7.778}, "sites": [["La", "4a", 0, 0, 0], ["La", "8g", 0.2269, 0.2982, 0.25], ["Ta", "4b", 0, 0.5, 0], ["O", "4c", 0, 0.4375, 0.25], ["O", "8g", 0.1301, 0.0246, 0.25], ["O", "16h", 0.1242, 0.315, 0.533]], "relaxed_in": "r²SCAN", "starting_structure": "a calculated one from the Materials Project"}, "values": {"filled_shells": {"La 5d": {"electrons_per_atom": 1.1, "centre_eV": -2.11, "lower_mark_eV": -3.5, "upper_mark_eV": -0.8}, "La 4f": {"electrons_per_atom": 0.2, "centre_eV": -1.07, "lower_mark_eV": -2.6, "upper_mark_eV": -0.4}, "Ta 5d": {"electrons_per_atom": 2.3, "centre_eV": -3.39, "lower_mark_eV": -4.5, "upper_mark_eV": -2.0}, "O 2p": {"electrons_per_atom": 4.8, "centre_eV": -1.7, "lower_mark_eV": -3.6, "upper_mark_eV": -0.5}}, "shares_within_0.3_eV_of_the_valence_band_top_percent": {"O 2p": 90, "La 4f": 4, "La 5d": 1, "the rest": 4}, "shares_within_0.3_eV_of_the_conduction_band_bottom_percent": {"Ta 5d": 65, "O 2p": 17, "La 4f": 9, "La 5d": 7, "the rest": 2}, "shares_of_the_highest_filled_state_percent": {"O 2p": 90, "La 4f": 5, "La 5d": 1, "the rest": 4}, "shares_of_the_lowest_empty_state_percent": {"Ta 5d": 66, "O 2p": 16, "La 4f": 10, "La 5d": 7, "the rest": 1}}, "ground_state": {"method": "r²SCAN", "program": "our DFT code", "energy_above_hull_meV_per_atom": 0, "magnetic_order": "none"}, "notes_on_the_results": {"notes": ["The remaining notes are on the crystal's structure and ground state.", "Learned potentials relaxed some other structures of this formula and put them higher, and DFT didn't calculate them, so one may still be lower."]}, "run_times": {"this_property": ["Our DFT code, r²SCAN single point with density of states (22 atoms, 4×4×4 k-mesh, 567-point k-mesh for the density of states): 22 s on 16 vCPUs (AMD EPYC)."]}}